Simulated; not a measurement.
{"film": "amorphous In–Ga–Zn oxide (In:Ga:Zn = 3:2:1)", "defect": "one added H", "method": "Plane-wave PAW DFT in VASP 6.6.1, with the potentials In_d, Ga_d_GW, Zn, O and H, at 450 eV, in a periodic amorphous cell of about 72 metal atoms, made self-consistent at the one k-point (¼, ¼, ¼). Each run begins with a rough one in PBEsol, which in a charged cell gives a BRMIX warning, as it starts from neutral atoms. Every run is a single point at a structure that r²SCAN relaxed in our DFT code, in a cell that a learned potential had quenched. A defect's structure is a minimum from a search about one site. It needn't be the lowest there, nor its charge the stable one. The cell has one defect for about 100 O, and a uniform background cancels any charge. Its O are matched to the perfect film's by the least movement, which also names any vacant site, and a distance from the defect is from the nearest of that site and its H. The O K edge is the absorption of X-rays by one O's 1s electron, in the dipole approximation, as the mean of three polarisations. The cell is made self-consistent, without spin, with a whole 1s electron or half of one taken from that O and from the cell, in the meta-GGA r²SCAN or LAK. With that density held, the empty levels are found at four special k-points. A line's energy is its level, plus the cost in total energy of the whole hole in the same functional, plus one constant for each method, which puts crystalline ZnO's highest peak at 537.6 eV, the median of seven published spectra, which span 1.1 eV. Lines are Gaussians, 1 eV wide at half height, and there are no vibrations or excitations of a second electron. Everything is for 528 to 548 eV. The edge is where the cross-section first reaches 0.25 Mb, the mean energy is weighted by it, and a peak is a maximum that stands out by 3% of the highest. An initial-state shift is the depth of r²SCAN's 1s level with no hole, less the mean in the perfect cell. For that, the levels of the half of the atoms that lie furthest from the defect are aligned with the perfect cell's. The O is the hydroxyl's, or at a vacancy the one within 4 Å whose level the vacancy changes most, up or down. It's compared with the O at the same site of the perfect film. A film's spectrum would be the mean over all its O. The initial-state shifts aren't corrected for the charged defect's periodic images or background. In, Ga and Zn count as bonded to O within 2.65, 2.35 and 2.5 Å, and to H within 2.45, 2.2 and 2.25, and H to O within 1.3.", "film's_making": "The film is modelled by 8 cubic, periodic and stoichiometric cells of 174 atoms, with no surface and no hydrogen of their own. A learned potential cooled each from a melt, at 10 K/ps from 1,900 to 700 K, at no pressure. r²SCAN relaxed the cells to zero pressure, though a cube keeps a shear stress of about 1 GPa, and aged them: it put a vacancy (neutral, and +2) or a proton at each O, or a hydride beside each metal atom, relaxed, undid that and relaxed again, and kept any form that was over 0.04 eV lower with no O–O or metal–metal bond. A wider search can still find lower ones. A sputtered or ALD film isn't made so, and its structure may differ.", "known_errors": "At three sites in r²SCAN with a whole hole, a 3×3×3 mesh in place of the four k-points changed the cross-section by 1% on average, and moved the edge and peaks by at most 0.1 eV, though a faint peak can come or go. No larger cell was tried, and no second code has repeated a spectrum.", "lab_check": "Six measured peaks of crystalline β-Ga₂O₃, In₂O₃ and Mg(OH)₂ were compared with our nearest ones. On the scale that we had fixed beforehand, from the highest peaks of ZnO and MgO, r²SCAN's with a whole hole were 1.0 eV off on average, or 30% of the peaks' spacing, which misses our bar of 15%. That matched different peaks of MgO, so after seeing the spectra we set the scale here on ZnO alone. On it the miss is 0.5 eV (15%) with a whole hole in either functional, which is no fresh test. Half a hole does as well on the oxides, but gives no separate first peak in the hydroxide. The heights weren't checked, and we found no measured spectrum of a film like these or of a defect.", "series": "O K edges: added H atoms in amorphous In–Ga–Zn oxide (In:Ga:Zn = 3:2:1)", "cell": {"name": "cell 3, site 118", "atoms_with_no_defect": "In36 Ga24 Zn12 O102", "side_Å": 12.99, "film's_density_g/cm³": 6.15}, "charge": "+1", "hydrogen_is": "a hydroxyl", "atoms_within_4_Å_of_the_defect_or_described_below,_by_their_numbers_in_this_cell,_xyz_in_Å": "H 174: 0.00 0.00 0.00; O 169: 0.22 0.54 0.79; O 165: -0.10 -0.82 -1.55; Ga 59: -0.97 -0.09 2.17; In 8: 2.45 0.55 0.79; Ga 51: -0.01 0.67 -2.64; O 72: -1.18 -1.90 1.76; Ga 52: 1.67 -1.95 -1.65; O 118: -1.40 1.77 -2.06; O 173: 2.84 -0.47 -1.12; O 115: -2.77 0.03 1.37; Ga 39: -1.59 -1.94 -1.91; O 123: 0.87 -3.23 -0.54; O 156: 2.43 -1.59 1.78; In 3: -3.19 1.12 -0.44; O 159: -3.23 -0.95 -1.07; O 135: 1.66 1.47 -2.76; O 114: 0.43 -0.41 3.54; O 83: 2.55 2.56 -0.12; O 168: -2.37 2.96 0.34; O 102: 2.20 1.96 2.48; In 15: -3.18 -2.03 0.85; In 4: -0.52 -3.78 0.99; In 29: -1.04 3.69 -1.01; O 80: -1.66 1.14 3.44", "about_this_form": ["The film doesn't go back once this defect is undone, so its changes include a lasting rearrangement."], "O": "atom 169", "is": "a hydroxyl's O", "neighbours_(and_how_many_O_each_metal_has)": "Ga at 1.93 Å (5 O), In at 2.23 Å (6 O); H at 0.987 Å", "from_the_defect_Å": 0.99, "in_the_perfect_film": "Ga at 1.85 Å (5 O), In at 2.16 Å (6 O), In at 2.23 Å (6 O)", "moved_from_there_Å": 0.48, "initial-state_shift_in_r²SCAN_eV": 0.67, "of_which_the_change_from_the_perfect_film_eV": 0.94, "absorption_in_the_perfect_film": {"cross-section_in_Mb_at_every_0.5_eV_from_528_eV": {"r²SCAN, whole hole": "0.00 0.00 0.00 0.00 0.01 0.03 0.09 0.24 0.53 0.73 0.73 0.64 0.69 0.87 0.84 0.77 0.79 0.83 0.81 0.78 0.74 0.63 0.56 0.60 0.57 0.46 0.42 0.43 0.38 0.33 0.29 0.27 0.31 0.34 0.36 0.38 0.38 0.35 0.37 0.37 0.38", "r²SCAN, half a hole": "0.00 0.00 0.00 0.01 0.03 0.07 0.15 0.32 0.53 0.69 0.72 0.62 0.64 0.78 0.86 0.89 0.93 0.95 0.99 1.02 0.95 0.81 0.80 0.79 0.67 0.58 0.59 0.57 0.50 0.40 0.33 0.35 0.39 0.40 0.43 0.43 0.40 0.41 0.41 0.42 0.41", "LAK, whole hole": "0.00 0.00 0.00 0.00 0.01 0.03 0.09 0.25 0.53 0.73 0.73 0.65 0.69 0.86 0.84 0.77 0.79 0.81 0.77 0.73 0.69 0.60 0.53 0.56 0.55 0.45 0.40 0.42 0.38 0.34 0.30 0.27 0.30 0.34 0.37 0.38 0.36 0.34 0.34 0.36 0.37"}, "peaks_in_eV_(and_Mb)": {"r²SCAN, whole hole": "532.7 (0.75), 534.6 (0.88), 536.6 (0.83), 539.6 (0.61), 545.6 (0.39)", "r²SCAN, half a hole": "532.8 (0.73), 537.5 (1.02), 545.3 (0.44)", "LAK, whole hole": "532.7 (0.75), 534.7 (0.88), 536.4 (0.81), 539.7 (0.57), 545.4 (0.38)"}, "edge_eV": {"r²SCAN, whole hole": 531.52, "r²SCAN, half a hole": 531.32, "LAK, whole hole": 531.51}, "mean_energy_eV": {"r²SCAN, whole hole": 538.37, "r²SCAN, half a hole": 538.56, "LAK, whole hole": 538.33}}, "absorption_with_the_defect": {"cross-section_in_Mb_at_every_0.5_eV_from_528_eV": {"r²SCAN, whole hole": "0.00 0.00 0.00 0.00 0.00 0.00 0.00 0.00 0.01 0.04 0.11 0.25 0.42 0.57 0.72 0.90 1.06 1.03 0.98 1.06 1.20 1.29 1.26 1.13 0.94 0.81 0.73 0.58 0.41 0.31 0.29 0.32 0.36 0.39 0.37 0.32 0.28 0.28 0.29 0.32 0.32", "r²SCAN, half a hole": "0.00 0.00 0.00 0.00 0.00 0.00 0.00 0.01 0.03 0.07 0.14 0.23 0.32 0.43 0.54 0.70 0.90 0.84 0.74 0.80 0.88 0.95 1.15 1.33 1.42 1.44 1.32 1.01 0.74 0.58 0.51 0.50 0.53 0.53 0.47 0.39 0.36 0.35 0.36 0.37 0.36", "LAK, whole hole": "0.00 0.00 0.00 0.00 0.00 0.00 0.00 0.00 0.01 0.03 0.09 0.22 0.40 0.57 0.73 0.89 1.06 1.11 1.02 1.04 1.16 1.23 1.21 1.09 0.90 0.76 0.69 0.60 0.44 0.32 0.29 0.31 0.36 0.39 0.37 0.32 0.29 0.28 0.29 0.31 0.31"}, "peaks_in_eV_(and_Mb)": {"r²SCAN, whole hole": "536.1 (1.07), 538.6 (1.29), 544.5 (0.39)", "r²SCAN, half a hole": "536.1 (0.91), 540.4 (1.45)", "LAK, whole hole": "536.3 (1.12), 538.6 (1.24), 544.5 (0.39)"}, "edge_eV": {"r²SCAN, whole hole": 533.51, "r²SCAN, half a hole": 533.61, "LAK, whole hole": 533.59}, "mean_energy_eV": {"r²SCAN, whole hole": 539.28, "r²SCAN, half a hole": 540.04, "LAK, whole hole": 539.28}}, "change_from_the_perfect_film_eV": {"edge": {"r²SCAN, whole hole": 1.99, "r²SCAN, half a hole": 2.29, "LAK, whole hole": 2.09}, "mean energy": {"r²SCAN, whole hole": 0.9, "r²SCAN, half a hole": 1.48, "LAK, whole hole": 0.94}}, "run_times": ["r²SCAN ground state, with core levels and field gradients, in VASP, 2 runs (174 to 175 atoms): 641 to 928 s each on 16 vCPUs (AMD EPYC, Intel Xeon).", "r²SCAN single point with a core hole, and its absorption at that density, in VASP, 2 runs (174 to 175 atoms): 1,059 to 2,623 s each on 16 vCPUs (AMD EPYC).", "r²SCAN single point with half a core hole, and its absorption at that density, in VASP, 2 runs (174 to 175 atoms): 1,819 to 3,907 s each on 16 vCPUs (AMD EPYC).", "LAK single point with a core hole, and its absorption at that density, in VASP, 2 runs (174 to 175 atoms): 2,395 to 3,645 s each on 16 vCPUs (AMD EPYC).", "LAK ground state, with core levels and field gradients, in VASP, 2 runs (174 to 175 atoms): 857 to 927 s each on 16 vCPUs (AMD EPYC)."]}